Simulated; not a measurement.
{"formula": "LaScSb", "space_group": "I4/mmm", "property": "plasma frequency and Fermi velocity", "method": {"name": "r²SCAN+rVV10", "program": "The DFT code and BoltzTraP2 26.3.1", "known_error": "In our tests on 28 metals, its plasma frequencies missed the measured ones by 13% in the median and were mostly too high, most of all in the magnets Fe and FeSn, at 1.7 and 2.6 times the measured."}, "notes": ["BoltzTraP2 interpolated the bands from 840 irreducible k-points. The sums over the Fermi surface are at 300 K, without spin–orbit coupling. The plasma frequency is Drude's, unscreened. All electrons are taken to have one mean free path λ, which isn't calculated. Correlations that make electrons heavier are left out.", "These are the figures of the magnetic order that is given, and can change much with that order.", "The remaining notes are on the crystal's structure and ground state.", "r²SCAN+rVV10 can give a metal moments that are too large, or that the real one lacks, and can choose the wrong order."], "caution": "The crystal's structure or ground state is in some doubt; see the notes after the results.", "structure": {"cell": {"a": 4.484, "c": 17.096}, "sites": [["La", "4e", 0, 0, 0.1768], ["Sc", "4c", 0, 0.5, 0], ["Sb", "4e", 0, 0, 0.3778]], "relaxed_in": "r²SCAN+rVV10", "starting_structure": "a calculated one from the Materials Project"}, "values": {"plasma_frequency_eV": 2.25, "rms_fermi_velocity_1e5_m_per_s": 2.95, "resistivity_times_mean_free_path_1e-16_ohm_m2": 31.4, "lowest_plasma_frequency_eV": 1.53, "highest_plasma_frequency_eV": 2.54, "resistivity_times_mean_free_path_along_best_axis_1e-16_ohm_m2": 24.9, "resistivity_times_mean_free_path_along_worst_axis_1e-16_ohm_m2": 66.0, "spin_polarisation_of_current_percent": 44}, "ground_state": {"method": "r²SCAN+rVV10", "program": "dft", "energy_above_hull_meV_per_atom": 0, "magnetic_order": "ferromagnetic"}, "notes_on_the_results": {"notes": ["The plasma frequency is 2.54 eV in the ab plane and 1.53 along c, with a root mean square of 2.25.", "The resistivity times λ is 24.9 × 10⁻¹⁶ Ω m² in the ab plane and 66.0 along c, with a harmonic mean of 31.4.", "The mean plasma frequency is 1.91 eV for the majority spin and 1.19 eV for the minority spin, which add in squares. In these sums the two spins have 0.41 and 0.23 states per eV and atom, with root-mean-square velocities of 3.12 and 2.62 × 10⁵ m/s. With one relaxation time, the current's spin polarisation is 44%, in favour of the majority spin.", "The remaining notes are on the crystal's structure and ground state.", "Learned potentials relaxed some other structures of this formula and put them higher, and DFT didn't calculate them, so one may still be lower.", "Spin–orbit coupling takes the ground state's density of states at the Fermi level from 0.70 to 1.25 per eV per atom. So large a change may come from a sharp peak, and is then unreliable."]}, "run_times": {"this_property": ["r²SCAN+rVV10 single point with band energies, 7 runs (6 atoms, 512 k-points, spin-polarised): from 21 s (bands at 157 k-points) to 48 s (bands at 320 k-points) on 16 vCPUs, summing to 3.6 min.", "BoltzTraP2, band interpolation and Boltzmann transport, 4 runs (6 atoms, 9 bands): from 4 s (60 irreducible k-points) to 9 s (840 irreducible k-points) on 4 vCPUs (AMD EPYC), summing to 22 s.", "Together these used 60 vCPU-minutes."]}}